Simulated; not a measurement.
{"formula": "Ag2Ti4O9", "space_group": "C2/m", "property": "electronic permittivity and Born charges", "method": {"name": "HSE06 perturbation theory, with the ions held, on the structure from r²SCAN", "program": "dft", "known_error": "In our tests of HSE06 on 19 crystals without moments, the electronic permittivity was typically 2% from the measured one, and at worst 35% too low."}, "notes": ["The indices and the reflectance, at normal incidence, hold well below the gap and above the vibrations, and the polarisability is by Clausius and Mossotti's relation. A single permittivity is a mean over directions, and the single index and the reflectance follow from the mean electronic permittivity. The principal indices are listed lowest first, and the birefringence is their spread.", "Tensors have x along a and y in the plane of a and b, and a Born tensor is that of the atom at its site's listed position, with a row for each direction of the field. An element's sites are numbered in the structure's order.", "The structure's stability wasn't tested in HSE06.", "The remaining notes are on the crystal's structure and ground state.", "r²SCAN puts Cu's and Ag's filled d levels too high, so such a compound's gap is typically 0.8 to 1.5 eV too narrow, and can close."], "structure": {"cell": {"a": 17.558, "b": 3.721, "c": 12.132, "beta": 110.05}, "sites": [["Ag", "4i", 0.0187, 0, 0.38], ["Ag", "4i", 0.0599, 0, 0.1582], ["Ti", "4i", 0.2564, 0, 0.8363], ["Ti", "4i", 0.3017, 0, 0.6085], ["Ti", "4i", 0.3454, 0, 0.3818], ["Ti", "4i", 0.3854, 0, 0.1441], ["O", "4i", 0.144, 0, 0.8439], ["O", "4i", 0.1873, 0, 0.6333], ["O", "4i", 0.229, 0, 0.421], ["O", "4i", 0.2708, 0, 0.2058], ["O", "4i", 0.3189, 0, 0.9815], ["O", "4i", 0.3437, 0, 0.7662], ["O", "4i", 0.3881, 0, 0.5505], ["O", "4i", 0.4306, 0, 0.3348], ["O", "4i", 0.4813, 0, 0.136]], "relaxed_in": "r²SCAN", "starting_structure": "a calculated one from the Materials Cloud three-dimensional crystals database, as copied in the data set Massive Atomic Diversity"}, "values": {"electronic_permittivity": 4.76, "refractive_index": 2.18, "principal_refractive_indices": [2.165, 2.182, 2.194], "birefringence": 0.029, "reflectance_below_the_gap": 0.138, "electronic_polarisability_Å3_per_formula_unit": 24.7, "electronic_permittivity_tensor": [[4.74, 0, -0.06], [0, 4.76, 0], [-0.06, 0, 4.77]], "born_charges_e": [{"site": "Ag1", "mean": 1.35, "tensor": [[1.49, 0, 0.5], [0, 1.6, 0], [0.33, 0, 0.97]]}, {"site": "Ag2", "mean": 1.31, "tensor": [[1.56, 0, 0.23], [0, 1.6, 0], [0.39, 0, 0.77]]}, {"site": "Ti1", "mean": 5.16, "tensor": [[4.72, 0, -0.01], [0, 5.11, 0], [-0.68, 0, 5.64]]}, {"site": "Ti2", "mean": 5.04, "tensor": [[4.56, 0, -0.76], [0, 5.41, 0], [-1.19, 0, 5.16]]}, {"site": "Ti3", "mean": 4.95, "tensor": [[4.46, 0, -0.82], [0, 5.35, 0], [-0.74, 0, 5.05]]}, {"site": "Ti4", "mean": 5.1, "tensor": [[4.56, 0, -0.22], [0, 5.08, 0], [1.01, 0, 5.65]]}, {"site": "O1", "mean": -2.69, "tensor": [[-2.38, 0, 0.17], [0, -4.32, 0], [0.14, 0, -1.38]]}, {"site": "O2", "mean": -2.75, "tensor": [[-2.07, 0, -0.05], [0, -4.48, 0], [0.14, 0, -1.71]]}, {"site": "O3", "mean": -2.77, "tensor": [[-1.93, 0, -0.09], [0, -4.54, 0], [0.05, 0, -1.85]]}, {"site": "O4", "mean": -2.71, "tensor": [[-1.7, 0, -0.04], [0, -4.22, 0], [-0.02, 0, -2.2]]}, {"site": "O5", "mean": -2.66, "tensor": [[-1.15, 0, -0.92], [0, -1.0, 0], [-1.26, 0, -5.82]]}, {"site": "O6", "mean": -2.45, "tensor": [[-2.49, 0, 0.58], [0, -1.31, 0], [0.92, 0, -3.55]]}, {"site": "O7", "mean": -2.54, "tensor": [[-2.9, 0, 0.73], [0, -1.45, 0], [1.02, 0, -3.28]]}, {"site": "O8", "mean": -2.29, "tensor": [[-3.15, 0, 0.62], [0, -1.42, 0], [0.7, 0, -2.31]]}, {"site": "O9", "mean": -2.05, "tensor": [[-3.59, 0, 0.09], [0, -1.4, 0], [-0.8, 0, -1.17]]}]}, "ground_state": {"method": "r²SCAN", "program": "dft", "energy_above_hull_meV_per_atom": 20, "magnetic_order": "none"}, "run_times": {"this_property": ["HSE06 single point (30 atoms, 15 k-points): 24 s on 16 vCPUs (AMD EPYC).", "HSE06 DFPT permittivity and Born charges with their ground state (30 atoms, 15 k-points, further k-points of its own for the field's response): 1.8 min on 32 vCPUs (AMD EPYC).", "Together these used 64 vCPU-minutes."]}}